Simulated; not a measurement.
{"material": "P6₃/mmc Pt₂Si₃(10-10) on Pnnm CrB₄(101)", "family": "joints between two conductors", "design": {"substrate": "CrB4", "film": "Pt2Si3", "fit": 1}, "method": "One abrupt interface between two stoichiometric slabs in vacuum, at 0 K, with the film strained to the substrate. Indices are on the axes of each space group's standard setting. Each crystal was relaxed beforehand in r²SCAN+rVV10 in VASP. The learned potential PET-MAD ranked its faces and endings, and with D3 chose the arrangement, and but for magnetic metals and some other magnets set the film's thinning and inner displacements and each slab's far face, which DFT holds as they are. r²SCAN+rVV10 in our DFT code (PAW, 480 eV, dipole correction) relaxed up to 6 Å on each side of the interface, and the same atoms of each slab alone, for up to three pairs of endings. The values are those of the pair with the highest work of separation less the cost of its two cuts, which is the potential's less what the bare slabs gain in DFT.", "check_against_measurements": {"summary": "The works were compared with published values for 30 pairs. The 6 pairs of solid elements, whose values rest on estimated surface energies, were 0.27 J/m² off (root mean square), but the 24 of a metal on a carbide, nitride or boride, mostly measured as liquid drops and then raised by 28% (the median by which the solid metals' calculated surface energies exceed their liquids' measured surface tensions), were 1.3 J/m² too high on average, and their differences hardly beat predicting none (1.15 against 1.26 J/m²). The work functions of 41 faces, nearly all of elements, were 0.31 eV off, and 0.11 eV too low on average. Works between other compounds, and the distance, are unchecked. About a fifth of the library was added after this comparison: most of its magnets, ordered alloys and semimetals, every crystal of over 24 atoms, and those with Pr, Nd or a noble gas.", "properties": {"work of separation": {"bar": "missed, with an error in a change of 1.18 J/m², against a bar of 0.45 and 1.44 for predicting no change", "least_change_taken_as_resolved": "1.45 J/m²"}, "contact potential": {"bar": "missed, with an error in a change of 0.41 eV, against a bar of 0.30 and 0.82 for predicting no change", "least_change_taken_as_resolved": "0.45 eV"}}}, "warnings": ["Nothing tests how far the two crystals would react in time, or whether this interface could be grown. Other faces, endings or oxygen contents can give very different values."], "substrate": {"formula": "CrB4", "space_group": "Pnnm", "lattice_lengths_A": [4.706, 5.452, 2.845], "face": "(101)", "cells_in_the_ending": 1, "outer_planes_before_relaxing": "B₄, Cr₂ at 0.5 Å, B₄ at 1.0 Å, B₄ at 2.5 Å", "on_the_relaxed_bare_face": "each element's outermost atom lies at a depth of 0.0 Å for B and 0.5 Å for Cr", "bare_work_function_eV": 5.33}, "film": {"formula": "Pt2Si3", "space_group": "P6_3/mmc", "lattice_lengths_A": [3.903, 3.903, 12.003], "face": "(10-10)", "cells_in_the_ending": 1, "outer_planes_before_relaxing": "Si, Pt₂Si₂ at 1.1 Å, Pt₂Si₂ at 2.3 Å (the cut goes through a plane of Si₂, and leaves it partly filled, with Si)", "on_the_relaxed_bare_face": "each element's outermost atom lies at a depth of 0.0 Å for Si and 0.7 Å for Pt", "note": "The lattice lengths are the unstrained crystal's, and the bare levels the strained film's.", "bare_work_function_eV": 4.94}, "fit": "2 cells of Pt₂Si₃(10-10) on 3 of CrB₄(101), with [1-210] along [1-1-1], in 89.9 Å² and 230 atoms; the film is strained by −0.7% and −3.3% in the plane and +2.5% along its normal", "values": {"work_of_separation_J_per_m2": 2.6, "shortest_distance_across_A": 2.09, "contact_potential_eV": -0.39}, "standard_errors": {}, "definitions": {"work_of_separation_J_per_m2": "The energy to part the interface into two relaxed slabs, with the film still strained.", "shortest_distance_across_A": "The shortest distance between an atom of the substrate and one of the film.", "contact_potential_eV": "The film's work function less the substrate's, on the bare faces that join."}, "search": ["the learned potential PET-MAD, with D3's dispersion, relaxed 32 placings, and has a work of separation of 2.73 J/m² for this one", "CrB₄ ends, before relaxing and in one cell of its face, in B₄, Cr₂ at 0.5 Å, B₄ at 1.0 Å, B₄ at 2.5 Å", "Pt₂Si₃ ends, before relaxing and in one cell of its face, in Si, Pt₂Si₂ at 1.1 Å, Pt₂Si₂ at 2.3 Å (the cut goes through a plane of Si₂, and leaves it partly filled, with Si)"], "other_endings": [], "bonding": "shortest distance across 2.09 Å (Si–B, the film's atom first); contacts within 1.17 times their covalent radii and 0.7 Å of both atoms' shortest: Si–B 5.6 per nm² at 2.09–2.28 Å, Pt–B 7.8 per nm² at 2.15–2.42 Å, Si–Cr 5.6 per nm² at 2.35–2.73 Å, Pt–Cr 2.2 per nm² at 2.85–2.89 Å", "structure": {"cell_A": [[5.452, 5.499, 0.0], [-10.903, 5.499, 0.0], [0.0, 0.0, 38.4]], "symbols": "B B B B Cr Cr B B B B B B B B Cr Cr B B B B B B B B Cr Cr B B B B B B B B Cr Cr B B B B B B B B Cr Cr B B B B B B B B Cr Cr B B B B B B B B Cr Cr B B B B B B B B Cr Cr B B B B B B B B Cr Cr B B B B B B B B Cr Cr B B B B B B B B Cr Cr B B B B B B B B Cr Cr B B B B B B B B Cr Cr B B B B B B B B Cr Cr B B B B B B B B Cr Cr B B B B Si Pt Pt Si Si Pt Pt Si Si Si Si Pt Pt Si Si Pt Pt Si Si Si Si Pt Pt Si Si Pt Pt Si Si Si Si Pt Pt Si Si Pt Pt Si Si Si Si Pt Pt Si Si Pt Pt Si Si Si Si Pt Pt Si Si Pt Pt Si Si Si Si Pt Pt Si Si Pt Pt Si Si Si Si Pt Pt Si Si Pt Pt Si Si Si", "substrate_atoms": 150, "positions_from_the_learned_potential_A": [[-7.23, 4.88, 6.8], [-0.94, 7.62, 6.8], [-8.85, 5.13, 6.96], [-4.77, 7.88, 6.96], [-5.45, 5.83, 7.28], [-2.72, 8.58, 7.27], [-2.0, 6.48, 7.48], [-6.18, 3.73, 7.48], [-3.7, 6.75, 7.64], [-4.48, 9.5, 7.64], [-1.74, 8.96, 9.04], [-0.99, 6.21, 9.05], [-3.43, 9.25, 9.22], [-4.74, 6.5, 9.21], [-5.45, 9.91, 9.63], [-2.72, 7.16, 9.63], [-7.47, 5.05, 10.01], [-0.71, 7.8, 10.01], [-9.16, 5.32, 10.16], [-4.47, 8.07, 10.16], [-1.74, 7.54, 11.48], [-6.43, 4.79, 11.48], [-3.44, 7.79, 11.63], [-4.73, 10.54, 11.63], [-5.45, 8.44, 12.03], [-2.73, 5.69, 12.03], [-2.01, 9.1, 12.43], [-0.72, 6.35, 12.43], [-3.71, 9.35, 12.58], [-4.47, 6.6, 12.58], [-1.73, 6.04, 13.92], [-6.43, 3.29, 13.89], [-3.44, 6.3, 14.04], [-4.73, 9.06, 14.03], [-5.44, 6.97, 14.41], [-8.17, 4.22, 14.39], [-1.98, 7.63, 14.84], [-6.15, 4.88, 14.79], [-3.69, 7.89, 14.93], [-9.94, 5.13, 14.95], [-7.18, 4.6, 16.24], [-0.97, 7.35, 16.42], [-8.89, 4.89, 16.39], [-4.72, 7.64, 16.4], [-5.47, 5.53, 16.8], [-2.72, 8.28, 16.8], [-2.02, 6.19, 17.25], [-6.19, 3.49, 17.19], [-3.71, 6.5, 17.35], [-4.46, 9.22, 17.21], [3.67, 4.88, 6.8], [-6.39, 7.62, 6.8], [2.05, 5.13, 6.96], [0.68, 2.38, 6.96], [0.0, 0.33, 7.28], [2.73, 3.08, 7.27], [-7.45, 6.48, 7.48], [-6.18, 9.23, 7.48], [-9.15, 6.75, 7.64], [0.98, 4.0, 7.64], [-7.19, 8.96, 9.04], [-6.44, 6.21, 9.05], [2.02, 3.75, 9.22], [0.71, 1.0, 9.21], [-0.0, 4.41, 9.63], [-8.18, 7.16, 9.63], [3.44, 5.05, 10.01], [-6.16, 7.8, 10.01], [1.74, 5.32, 10.16], [0.98, 2.57, 10.16], [-7.2, 7.54, 11.48], [4.47, 4.79, 11.48], [2.01, 2.29, 11.63], [0.72, 5.04, 11.63], [0.0, 2.94, 12.03], [-8.18, 5.69, 12.03], [3.44, 3.6, 12.43], [-6.17, 6.35, 12.43], [1.74, 3.85, 12.58], [0.98, 1.1, 12.58], [-7.19, 6.07, 13.88], [-6.44, 8.82, 13.9], [-8.9, 6.32, 14.04], [0.71, 3.57, 14.09], [-0.01, 1.47, 14.45], [2.72, 4.21, 14.47], [-7.47, 7.63, 14.82], [4.7, 4.89, 14.86], [1.72, 2.4, 15.03], [1.0, 5.15, 15.09], [3.68, 4.58, 16.4], [-6.44, 7.35, 16.29], [2.0, 4.85, 16.65], [0.69, 2.1, 16.55], [-5.45, 10.97, 16.83], [-8.18, 8.22, 16.83], [-7.52, 6.16, 16.99], [-6.12, 8.89, 17.13], [-9.15, 6.41, 17.32], [0.97, 3.65, 17.53], [-1.78, 4.88, 6.8], [-0.94, 2.12, 6.8], [-3.4, 5.13, 6.96], [0.68, 7.88, 6.96], [0.0, 5.83, 7.28], [-2.72, 3.08, 7.27], [3.45, 6.48, 7.48], [-0.72, 3.73, 7.48], [1.75, 6.75, 7.64], [-4.48, 4.0, 7.64], [-1.74, 3.46, 9.04], [-0.99, 0.71, 9.05], [-3.43, 3.75, 9.22], [0.71, 6.5, 9.21], [-5.45, 4.41, 9.63], [-2.72, 1.66, 9.63], [-2.01, 5.05, 10.01], [-0.71, 2.3, 10.01], [-3.71, 5.32, 10.16], [-4.47, 2.57, 10.16], [-1.74, 2.04, 11.48], [-0.98, 4.79, 11.48], [-3.44, 2.29, 11.63], [-4.73, 5.04, 11.63], [-5.45, 2.94, 12.03], [2.73, 5.69, 12.03], [-2.01, 3.6, 12.43], [-0.72, 0.85, 12.43], [-3.71, 3.85, 12.58], [0.98, 6.6, 12.58], [3.69, 6.06, 13.92], [-0.99, 3.3, 13.92], [2.0, 6.3, 14.09], [-4.73, 3.56, 14.07], [0.0, 6.96, 14.48], [-2.72, 4.22, 14.47], [-2.02, 2.12, 14.87], [-0.7, 4.87, 14.89], [-3.72, 2.39, 15.06], [-4.45, 5.16, 15.01], [-1.73, 4.57, 16.39], [-1.02, 1.81, 16.4], [-3.44, 4.88, 16.56], [0.73, 7.59, 16.56], [-0.01, 5.51, 16.96], [-2.74, 2.77, 16.88], [3.43, 6.14, 17.34], [-0.67, 3.41, 17.16], [1.76, 6.48, 17.63], [-4.51, 3.74, 17.41], [-0.79, 2.26, 31.6], [1.51, 2.68, 30.85], [-0.37, 4.59, 30.87], [-2.02, 6.25, 30.77], [-5.01, 9.27, 30.76], [-8.53, 4.59, 29.63], [-1.23, 8.18, 29.65], [0.45, 6.51, 29.68], [3.42, 3.51, 29.66], [0.58, 3.64, 28.56], [-3.51, 7.76, 28.53], [0.12, 1.3, 27.4], [-1.69, 3.23, 27.42], [-3.41, 4.87, 27.4], [-6.34, 7.91, 27.39], [-4.41, 8.74, 26.22], [-2.61, 6.79, 26.23], [-0.89, 5.15, 26.23], [2.04, 2.12, 26.22], [-0.79, 2.27, 25.14], [-4.88, 6.39, 25.04], [1.44, 2.65, 24.02], [-0.24, 4.71, 23.88], [-1.99, 6.29, 23.99], [-5.01, 9.22, 23.93], [-8.57, 4.57, 22.68], [-1.2, 8.2, 22.83], [0.55, 6.59, 22.57], [3.35, 3.51, 22.86], [0.46, 4.1, 21.51], [-3.48, 7.71, 21.79], [0.07, 1.73, 20.72], [-1.84, 3.63, 20.4], [-3.63, 5.13, 20.56], [-6.77, 7.98, 20.61], [-5.23, 9.22, 19.22], [-2.97, 7.17, 19.43], [-1.12, 5.49, 19.13], [1.69, 2.88, 19.3], [-2.6, 9.47, 18.79], [1.94, 5.01, 31.6], [4.24, 5.43, 30.85], [-3.09, 1.84, 30.87], [-4.75, 3.5, 30.77], [-7.73, 6.52, 30.76], [-5.8, 7.34, 29.63], [-3.96, 5.44, 29.65], [-2.28, 3.76, 29.68], [0.7, 0.76, 29.66], [3.31, 6.39, 28.56], [-6.24, 5.01, 28.53], [2.84, 4.05, 27.4], [1.04, 5.98, 27.42], [-0.69, 7.62, 27.4], [-9.06, 5.16, 27.39], [-7.14, 5.99, 26.22], [-5.34, 4.04, 26.23], [-3.61, 2.4, 26.23], [4.77, 4.87, 26.22], [1.94, 5.02, 25.14], [-2.15, 9.14, 25.04], [4.19, 5.4, 24.02], [-3.01, 1.9, 23.88], [-4.73, 3.51, 23.99], [-7.76, 6.47, 23.94], [-5.87, 7.32, 22.7], [-3.95, 5.46, 22.9], [-2.21, 3.86, 22.78], [0.63, 0.76, 22.84], [-2.31, 1.35, 21.5], [-6.19, 4.95, 21.74], [2.83, 4.48, 20.72], [0.92, 6.32, 20.07], [-0.85, 7.84, 20.48], [-9.47, 5.28, 20.59], [-7.84, 6.37, 19.15], [-5.63, 4.35, 19.35], [-3.62, 2.78, 19.09], [4.37, 5.73, 19.19], [-5.31, 6.74, 18.84]], "relaxed_positions_A": [[-7.23, 4.88, 6.8], [-0.94, 7.62, 6.8], [-8.85, 5.13, 6.96], [-4.77, 7.88, 6.96], [-5.45, 5.83, 7.28], [-2.72, 8.58, 7.27], [-2.0, 6.48, 7.48], [-6.18, 3.73, 7.48], [-3.7, 6.75, 7.64], [-4.48, 9.5, 7.64], [-1.74, 8.96, 9.04], [-0.99, 6.21, 9.05], [-3.43, 9.25, 9.22], [-4.74, 6.5, 9.21], [-5.45, 9.91, 9.63], [-2.72, 7.16, 9.63], [-7.47, 5.05, 10.01], [-0.71, 7.8, 10.01], [-9.16, 5.32, 10.16], [-4.47, 8.07, 10.16], [-1.74, 7.54, 11.48], [-6.43, 4.79, 11.48], [-3.44, 7.79, 11.63], [-4.73, 10.54, 11.63], [-5.45, 8.44, 12.03], [-2.73, 5.69, 12.03], [-2.01, 9.1, 12.43], [-0.72, 6.35, 12.43], [-3.71, 9.35, 12.58], [-4.47, 6.6, 12.58], [-1.73, 6.05, 13.93], [-6.42, 3.3, 13.9], [-3.44, 6.3, 14.05], [-4.73, 9.06, 14.03], [-5.45, 6.96, 14.42], [-8.18, 4.21, 14.42], [-1.98, 7.63, 14.85], [-6.15, 4.88, 14.79], [-3.69, 7.88, 14.94], [-9.94, 5.13, 14.96], [-7.18, 4.6, 16.26], [-0.97, 7.34, 16.44], [-8.89, 4.87, 16.39], [-4.73, 7.61, 16.39], [-5.46, 5.52, 16.79], [-2.73, 8.26, 16.79], [-2.03, 6.2, 17.29], [-6.18, 3.47, 17.19], [-3.71, 6.47, 17.34], [-4.48, 9.19, 17.19], [3.67, 4.88, 6.8], [-6.39, 7.62, 6.8], [2.05, 5.13, 6.96], [0.68, 2.38, 6.96], [0.0, 0.33, 7.28], [2.73, 3.08, 7.27], [-7.45, 6.48, 7.48], [-6.18, 9.23, 7.48], [-9.15, 6.75, 7.64], [0.98, 4.0, 7.64], [-7.19, 8.96, 9.04], [-6.44, 6.21, 9.05], [2.02, 3.75, 9.22], [0.71, 1.0, 9.21], [-0.0, 4.41, 9.63], [-8.18, 7.16, 9.63], [3.44, 5.05, 10.01], [-6.16, 7.8, 10.01], [1.74, 5.32, 10.16], [0.98, 2.57, 10.16], [-7.2, 7.54, 11.48], [4.47, 4.79, 11.48], [2.01, 2.29, 11.63], [0.72, 5.04, 11.63], [0.0, 2.94, 12.03], [-8.18, 5.69, 12.03], [3.44, 3.6, 12.43], [-6.17, 6.35, 12.43], [1.74, 3.85, 12.58], [0.98, 1.1, 12.58], [-7.2, 6.07, 13.89], [-6.44, 8.83, 13.91], [-8.9, 6.32, 14.05], [0.71, 3.57, 14.09], [-0.01, 1.47, 14.47], [2.71, 4.22, 14.47], [-7.48, 7.63, 14.81], [4.7, 4.9, 14.87], [1.73, 2.39, 15.04], [0.99, 5.14, 15.08], [3.68, 4.58, 16.42], [-6.43, 7.36, 16.29], [1.99, 4.8, 16.66], [0.7, 2.06, 16.58], [-5.45, 10.95, 16.83], [-8.18, 8.19, 16.82], [-7.51, 6.15, 17.0], [-6.13, 8.88, 17.14], [-9.13, 6.39, 17.34], [0.99, 3.62, 17.56], [-1.78, 4.88, 6.8], [-0.94, 2.12, 6.8], [-3.4, 5.13, 6.96], [0.68, 7.88, 6.96], [0.0, 5.83, 7.28], [-2.72, 3.08, 7.27], [3.45, 6.48, 7.48], [-0.72, 3.73, 7.48], [1.75, 6.75, 7.64], [-4.48, 4.0, 7.64], [-1.74, 3.46, 9.04], [-0.99, 0.71, 9.05], [-3.43, 3.75, 9.22], [0.71, 6.5, 9.21], [-5.45, 4.41, 9.63], [-2.72, 1.66, 9.63], [-2.01, 5.05, 10.01], [-0.71, 2.3, 10.01], [-3.71, 5.32, 10.16], [-4.47, 2.57, 10.16], [-1.74, 2.04, 11.48], [-0.98, 4.79, 11.48], [-3.44, 2.29, 11.63], [-4.73, 5.04, 11.63], [-5.45, 2.94, 12.03], [2.73, 5.69, 12.03], [-2.01, 3.6, 12.43], [-0.72, 0.85, 12.43], [-3.71, 3.85, 12.58], [0.98, 6.6, 12.58], [3.7, 6.07, 13.93], [-0.99, 3.31, 13.94], [2.0, 6.3, 14.09], [-4.73, 3.56, 14.07], [0.0, 6.96, 14.49], [-2.72, 4.22, 14.49], [-2.01, 2.12, 14.9], [-0.71, 4.87, 14.9], [-3.71, 2.38, 15.07], [-4.45, 5.14, 15.01], [-1.75, 4.57, 16.43], [-1.01, 1.81, 16.46], [-3.45, 4.85, 16.57], [0.72, 7.57, 16.57], [-0.01, 5.49, 16.98], [-2.75, 2.76, 16.93], [3.46, 6.13, 17.4], [-0.65, 3.4, 17.21], [1.77, 6.45, 17.57], [-4.52, 3.73, 17.43], [-0.91, 2.28, 31.65], [1.39, 2.71, 30.89], [-0.49, 4.62, 30.91], [-2.15, 6.28, 30.81], [-5.13, 9.3, 30.8], [-8.66, 4.62, 29.68], [-1.35, 8.21, 29.69], [0.32, 6.54, 29.72], [3.3, 3.54, 29.7], [0.46, 3.67, 28.61], [-3.64, 7.79, 28.57], [-0.01, 1.33, 27.44], [-1.82, 3.26, 27.46], [-3.54, 4.9, 27.44], [-6.46, 7.94, 27.43], [-4.53, 8.77, 26.26], [-2.74, 6.82, 26.27], [-1.01, 5.18, 26.27], [1.92, 2.15, 26.26], [-0.91, 2.29, 25.18], [-5.0, 6.42, 25.08], [1.31, 2.67, 24.07], [-0.37, 4.72, 23.91], [-2.08, 6.31, 24.04], [-5.17, 9.25, 23.96], [-8.7, 4.56, 22.74], [-1.3, 8.24, 22.89], [0.41, 6.62, 22.63], [3.25, 3.49, 22.91], [0.33, 4.09, 21.56], [-3.56, 7.72, 21.8], [-0.09, 1.71, 20.79], [-1.94, 3.59, 20.41], [-3.71, 5.12, 20.58], [-6.83, 8.08, 20.62], [-5.21, 9.2, 19.22], [-3.07, 7.17, 19.45], [-1.2, 5.51, 19.2], [1.62, 2.81, 19.38], [-2.65, 9.47, 18.81], [1.81, 5.03, 31.65], [4.11, 5.46, 30.89], [-3.22, 1.87, 30.91], [-4.88, 3.53, 30.81], [-7.86, 6.55, 30.8], [-5.93, 7.37, 29.68], [-4.08, 5.46, 29.69], [-2.4, 3.79, 29.72], [0.57, 0.79, 29.7], [3.18, 6.42, 28.61], [-6.36, 5.04, 28.57], [2.72, 4.08, 27.44], [0.91, 6.01, 27.46], [-0.81, 7.65, 27.44], [-9.19, 5.19, 27.43], [-7.26, 6.02, 26.26], [-5.46, 4.07, 26.27], [-3.74, 2.43, 26.27], [4.65, 4.9, 26.26], [1.82, 5.04, 25.18], [-2.27, 9.17, 25.08], [4.05, 5.42, 24.07], [-3.12, 1.93, 23.91], [-4.83, 3.53, 24.04], [-7.9, 6.5, 23.97], [-5.99, 7.3, 22.73], [-4.04, 5.5, 22.95], [-2.33, 3.89, 22.77], [0.53, 0.76, 22.88], [-2.43, 1.33, 21.55], [-6.26, 4.96, 21.76], [2.66, 4.48, 20.82], [0.8, 6.32, 20.19], [-0.97, 7.85, 20.51], [-9.54, 5.34, 20.61], [-7.87, 6.38, 19.18], [-5.73, 4.38, 19.39], [-3.76, 2.77, 19.18], [4.28, 5.61, 19.28], [-5.41, 6.76, 18.82]], "largest_force_eV_per_A": 0.027}, "run_times": ["structure search with the learned potential PET-MAD and D3 (230 atoms): 507 s on 16 vCPUs (AMD EPYC).", "r²SCAN+rVV10 relaxation of a slab in our DFT code, 3 runs (80 to 230 atoms): 90 to 825 s each on 16 vCPUs (Intel Xeon).", "r²SCAN+rVV10 single point of a slab in our DFT code, 3 runs (80 to 230 atoms): 98 to 771 s each on 16 vCPUs (Intel Xeon)."]}